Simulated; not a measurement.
{"formula": "Fe3Ni4Pt", "space_group": "Pmma", "property": "magnetic ground state among collinear orders", "method": {"name": "r²SCAN", "program": "dft", "known_error": "On metals of V to Ni other than oxides and halides in our tests, it told rightly whether a magnet has a net moment or is an antiferromagnet in 82 of 96, made strong magnets' net moments 14% too large on average, and gave moments to 13 of 22 that have no magnetic order. Its competing phases and elements may have used any of our builds. Put on one zero, their energies agreed within 0.13 meV per atom in nine of ten, but about one magnetic run in fifty ended in another state."}, "notes": ["The moments are spins alone, and a site's is that within a sphere whose radius is about 0.4 of its atom's shortest bond.", "A label such as Fe1 counts that element's sites, in the structure's order.", "The values with spin–orbit coupling rest on a further run, with no atom moved and the spins started along c. All the others leave it out.", "Moments that are too large can reverse the polarisation's sign, as they do in iron.", "r²SCAN puts the magnetic metals Cr, Fe and Co too low in energy beside many of their compounds, so one that has been made can seem unstable, most of all where that element is among its competing phases.", "In our tests r²SCAN made most magnetic metals' net moments too large, a few by over half. A weak moment can be several times too large, and even a large one may not be real."], "caution": "Some of these results are doubtful; see the notes after them.", "values": {"magnetic_order": "ferromagnetic", "kind_of_order_is_decided_in_this_method": true, "net_moment_μB_per_formula_unit": 12.02, "magnetisation_T": 1.5, "site_moments_μB": {"Fe1": 3.04, "Fe2": 3.06, "Fe3": 3.12, "Ni1": 0.74, "Ni2": 0.82, "Pt": 0.37}, "spin_polarisation_at_fermi_level_percent": -45, "with_spin_orbit": {"sizes_of_spin_moments_μB": {"Fe": 3.08, "Ni": 0.79, "Pt": 0.38}, "net_spin_moment_μB_per_formula_unit": 12.08}, "without_it_on_the_same_k_points": {"sizes_of_spin_moments_μB": {"Fe": 3.08, "Ni": 0.79, "Pt": 0.38}, "net_spin_moment_μB_per_formula_unit": 12.1}, "list_of_orders": [{"order": "parallel spins", "energy_meV_per_magnetic_atom": 0}, {"order": "spins opposed in none of the Fe1–Fe2 pairs at 2.55 Å, half of the Fe2–Fe3 pairs at 2.56 Å, none of the Fe1–Fe2 pairs at 3.59 Å and none of the Fe3–Fe3 pairs at 4.39 Å", "energy_meV_per_magnetic_atom": 93}, {"order": "spins opposed in none of the Fe1–Fe2 pairs at 2.55 Å, half of the Fe2–Fe3 pairs at 2.56 Å, none of the Fe1–Fe2 pairs at 3.59 Å and all of the Fe3–Fe3 pairs at 4.39 Å", "energy_meV_per_magnetic_atom": 94}, {"order": "spins opposed in all of the Fe1–Fe2 pairs at 2.55 Å, half of the Fe2–Fe3 pairs at 2.56 Å, all of the Fe1–Fe2 pairs at 3.59 Å and none of the Fe3–Fe3 pairs at 4.39 Å", "energy_meV_per_magnetic_atom": 139}]}, "structure": {"cell": {"a": 8.305, "b": 5.112, "c": 4.414}, "sites": [["Fe", "2a", 0, 0, 0], ["Fe", "2e", 0.25, 0, 0.3352], ["Fe", "2f", 0.25, 0.5, 0.338], ["Ni", "4h", 0, 0.2421, 0.5], ["Ni", "4k", 0.25, 0.249, 0.8248], ["Pt", "2b", 0, 0.5, 0]], "relaxed_in": "r²SCAN", "starting_structure": "a calculated one from the Alexandria database"}, "ground_state": {"method": "r²SCAN", "program": "dft", "energy_above_hull_meV_per_atom": 51}, "notes_on_the_results": {"notes": ["By their coarse meshes of k-points, the list's energies can be several meV off.", "The polarisation is averaged over about 0.1 eV, and is negative since it favours the minority spin.", "This is the lowest state found from 26 collinear starts. The list's distances and energies, per Fe or Ni atom, are from rougher runs with fewer k-points, on the structure relaxed from parallel spins. With the two compared states relaxed and with the full k-points, the best other state (spins opposed in none of the Fe1–Fe2 pairs at 2.55 Å, half of Fe2–Fe3 at 2.56 Å, none of Fe1–Fe2 at 3.59 Å and all of Fe3–Fe3 at 4.39 Å) lies 87 meV per Fe or Ni atom higher. The list leaves out further states, from +115 up."]}}